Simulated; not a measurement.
{"formula": "NaGaUCl6", "space_group": "P-31c", "property": "band gap", "method": {"name": "HSE06, without phonons or spin–orbit coupling", "program": "dft", "known_error": "We have no test on such magnets, and in our tests on four magnetic dioxides of actinides HSE06 missed the measured gap by 0.3 eV on average."}, "notes": ["The least direct gap is taken within one spin.", "Spin–orbit coupling, which is left out, splits a partly filled f shell, and may change this gap markedly.", "The remaining notes are on the crystal's structure and ground state.", "The ground state's moments on uranium are the spins alone, without the orbital moments that spin–orbit coupling brings. The real moments on uranium, and their order, may be quite different, or they may vanish.", "r²SCAN+U can choose the wrong magnetic order, or give one to a crystal that really has none."], "caution": "The crystal's structure or ground state is in some doubt; see the notes after the results.", "values": {"band_gap_eV": 2.93, "gap_type": "indirect", "valence_top_at": "Γ", "conduction_bottom_at": "M", "least_direct_gap_eV": 3.01, "least_direct_gap_at": "Γ", "band_gap_with_spin_orbit_eV": null, "sizes_of_the_largest_moments_within_atomic_spheres_μB": {"U": 1.88}}, "structure": {"cell": {"a": 7.027, "c": 12.74}, "sites": [["Na", "2c", "1/3", "2/3", 0.25], ["Ga", "2b", 0, 0, 0], ["U", "2d", "2/3", "1/3", 0.25], ["Cl", "12i", 0.0177, 0.3671, 0.6311]], "relaxed_in": "r²SCAN+U (U = 1 eV on uranium)", "starting_structure": "a calculated one from the Alexandria database"}, "ground_state": {"method": "r²SCAN+U", "program": "dft", "energy_above_hull_meV_per_atom": 121, "band_gap_eV": 1.64, "band_gap_with_spin_orbit_eV": 1.34, "magnetic_order": "ferromagnetic", "kind_of_order_is_decided_in_this_method": false}, "notes_on_the_results": {"notes": ["Both edges belong to the majority spin.", "HSE06 with spin–orbit coupling isn't set up here for magnets. The change that the coupling makes in r²SCAN+U would leave a gap of 2.62 eV, but what it does to this partly filled shell there needn't hold in HSE06.", "The remaining notes are on the crystal's structure and ground state.", "The magnetic order is undecided, since the lowest states are too close to rank with confidence. The spins lie 7.0 Å or more apart and hardly couple, so they would be paramagnetic at all but the lowest temperatures.", "The gap depends on the order: in r²SCAN+U and on the same k-points, another state, with opposed spins and no net moment, has a gap that is 0.11 eV wider."]}, "run_times": {"this_property": ["HSE06 single point with band energies (18 atoms, 18 k-points, bands at 2 k-points, spin-polarised): 3.9 min on 16 vCPUs (Intel Xeon).", "HSE06 single point with band energies (18 atoms, 18 k-points, bands at 2 k-points, spin-polarised): 2.4 min on 32 vCPUs (Intel Xeon).", "PBEsol+U single point, 2 runs (18 atoms, 2×2×2 k-mesh, spin-polarised): 23 to 25 s each on 4 vCPUs (Intel Xeon).", "PBEsol+U search for the lowest filling of the orbitals (18 atoms, 2×2×2 k-mesh, spin-polarised, light settings): 97 s on 4 vCPUs (Intel Xeon).", "Together these used 2.5 vCPU-hours."]}}